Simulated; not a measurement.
{"formula": "Ba4ZrRu3O12", "space_group": "R-3m", "property": "altermagnetism and spin splitting", "method": {"name": "r²SCAN", "program": "dft", "known_error": "Its classing of a given order agreed with a second analysis for all 137 antiferromagnets in our tests, so it is as sure as the calculated order and structure."}, "notes": ["These values belong to the calculated collinear order, which may well not be the real one, and another order would have others.", "The remaining notes are on the crystal's structure and ground state.", "r²SCAN can choose the wrong magnetic order, or give one to a crystal that really has none."], "caution": "The crystal's structure or ground state is in some doubt; see the notes after the results.", "structure": {"cell": {"a": 5.809, "c": 28.89}, "sites": [["Ba", "6c", 0, 0, 0.129], ["Ba", "6c", 0, 0, 0.2865], ["Zr", "3a", 0, 0, 0], ["Ru", "3b", 0, 0, 0.5], ["Ru", "6c", 0, 0, 0.4127], ["O", "18h", 0.1553, 0.8447, 0.4556], ["O", "18h", 0.1633, 0.8367, 0.6256]], "relaxed_in": "r²SCAN", "starting_structure": "a calculated one from the Materials Project"}, "values": {"is_altermagnet": false, "largest_spin_moment_within_a_sphere_μB": 1.11}, "ground_state": {"method": "r²SCAN", "program": "dft", "energy_above_hull_meV_per_atom": 0, "magnetic_order": "antiferromagnetic", "kind_of_order_is_decided_in_this_method": false}, "notes_on_the_results": {"notes": ["In the calculated order, spins are opposed in all of the Ru2–Ru2 pairs at 5.04 Å and in 1/3 at 5.68 Å. An element's sites are numbered as they come in the structure. The real crystal's pattern can be another.", "It isn't an altermagnet, since a translation takes one spin's atoms to the other's, which makes the two spins' bands the same at every k-point. None of the orders that were searched is one.", "The remaining notes are on the crystal's structure and ground state.", "The magnetic order is undecided, since the states that were compared may fill their orbitals differently.", "Without a U, the gap in r²SCAN of a compound with moments on an open d shell can be several times too narrow.", "The ground state leaves out spin–orbit coupling, which is strong on Ru, and can change or remove the moments, and with them the order and any gap."]}}